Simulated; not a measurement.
{"material": "NiAl on InP(110)", "family": "semiconductors under one contact", "design": {"semiconductor": "InP", "face": "(110)", "contact": "NiAl"}, "name": "NiAl on InP(110)", "semiconductor": "InP", "semiconductor_face": "(110)", "contact": "NiAl", "contact_structure": "CsCl type", "contact_space_group": "Pm-3m", "spin": "none, so any magnetic order is left out", "terminating_element": null, "segregated_element": null, "method": "Periodic cells of alternating semiconductor and contact, each with two interfaces and its own orientation of the contact, which takes the strain. The learned potential PET-MAD chose each cell's endings and arrangement. Our DFT code then relaxed all but the semiconductor's middle in r²SCAN (PAW, 480 eV). A barrier joins r²SCAN's Fermi level to the bulk's HSE06 band edges through the electrostatic potential in that middle, with spin–orbit coupling in the valence edge. It and the interface energy are means of the cell's two interfaces. The interface energy is against the bulk semiconductor and the strained contact, whose strain energy is the learned potential's, at the chemical potentials given, which are in the middle of any range that is left free, and against the pure element for any added atoms. That with no reservoir has each cell at the potentials that favour it least, of those that the two crystals allow. A relaxation has settled once its forces are under 0.12 eV/Å and the next step promises under 0.03 eV, or once they are under 0.35 eV/Å and two steps have gained under 0.03 eV.", "check_against_measurements": {"summary": "The calculated electron barriers were compared with 84 published values, for cleanly laid metals and a few silicides on 16 semiconductors, and their difference between two semiconductors under one contact was 0.42 eV off (root mean square), or 0.38 eV without two partly finished cases. Diamond, SiC, GaN and ZnO were then set aside, as their barriers had been 0.6 to 1.2 eV off in separate checks of changing the contact, and on the other eleven it was 0.30 eV off, against 0.58 eV for predicting none, with barriers that were 0.16 eV too low on average, and nearly 0.4 eV on ZnS, ZnTe and CdTe. The difference between two contacts on one III–V crystal was worse than predicting none, and so was that between two nitrides or other such compounds on Si or Ge. On Ge, counting a later comparison, six of the seven contacts that were calculated under 0.35 eV measure 0.49 to 0.60. The ordered alloys, InAs, GaSb, AlSb, AlP, BP, BAs, BeTe, CdSe, the polar faces of CdS, compound contacts on any of these but Si and Ge, hole barriers, interface energies and the effect of changing the face are unchecked.", "properties": {"electron barrier": {"bar": "missed, with an error in a change of 0.42 eV, against a bar of 0.40 and 1.50 for predicting no change, once two partly finished cases are counted", "least_change_taken_as_resolved": "0.45 eV"}}, "failed": {"a barrier's change between two contacts on one III–V crystal": "an error in a change of 0.22 eV, against a bar of 0.40 and 0.17 for predicting no change", "a barrier's change between two nitrides or other such compounds on Si or Ge": "an error in a change of 0.36 eV, against a bar of 0.40 and 0.26 for predicting no change"}}, "notes": ["every interface is clean and at 0 K; the search lets the outer 3 to 4 Å of each crystal mix, which for a reactive metal can take up most or all of the contact, as that may be only 11 Å thick", "the search is short and can miss the lowest arrangement, and the barriers have no image lowering or band bending", "the k-mesh is shifted to leave out the zone's centre, so states at a band's very edge aren't sampled; a negative barrier means that the Fermi level lies in the band, and its size is rough", "VASP supplied the band edges' small steps from the k-mesh to the true extrema, and the spin–orbit shift"], "caution": "Some of these results are doubtful; see the notes after them.", "electron_barrier_eV": 0.2, "hole_barrier_eV": 1.14, "hse06_band_gap_eV": 1.34, "interface_energy_J_per_m2": 1.23, "interface_energy_with_no_reservoir_J_per_m2": 1.64, "values_are": "means over the cells", "cells_without_a_result": 0, "barrier_standard_error_eV": 0.07, "barrier_standard_error_is": "from the 0.14 eV by which such a contact's cells usually scatter", "chemical_potentials_against_the_elements_eV": {"In": -0.38, "P": -0.38, "Ni": -0.68, "Al": -0.68}, "cells": [{"contact_face": "(100)", "contact_strains_percent": [3.1, -2.8], "area_angstrom2": 49.3, "formula": "Al24In26Ni29P28", "electron_barrier_eV": 0.24, "hole_barrier_eV": 1.09, "interface_energy_J_per_m2": 1.27, "k_mesh": [4, 4, 1], "largest_force_eV_per_angstrom": 0.065, "relaxation_settled": true, "thickest_mixed_layer_angstrom": 0.0, "contact_atoms": 53, "contact_atoms_over_3.6_angstrom_from_the_semiconductors": 31, "structure_from_the_learned_potential": {"lattice_angstrom": [[0.0, 5.904, 0.0], [-8.349, 0.0, 0.0], [-2.148, -0.298, 39.833]], "species": ["Ni", "Ni", "Ni", "Ni", "Ni", "Ni", "Al", "Al", "Al", "Al", "Al", "Al", "Ni", "Ni", "Ni", "Ni", "Ni", "Ni", "P", "P", "P", "In", "In", "In", "In", "P", "P", "P", "P", "In", "In", "In", "In", "P", "P", "In", "In", "P", "P", "In", "In", "P", "P", "In", "In", "P", "P", "In", "In", "P", "P", "In", "In", "P", "P", "P", "In", "In", "P", "In", "In", "P", "P", "P", "P", "In", "In", "In", "In", "P", "P", "P", "Ni", "Ni", "Ni", "Ni", "Ni", "Al", "Al", "Al", "Al", "Al", "Al", "Ni", "Ni", "Ni", "Ni", "Ni", "Ni", "Al", "Al", "Al", "Al", "Al", "Al", "Ni", "Ni", "Ni", "Ni", "Ni", "Ni", "Al", "Al", "Al", "Al", "Al", "Al"], "cartesian_positions_angstrom": [[-3.46, 3.714, -16.074], [-0.684, 0.696, -16.07], [-0.682, 3.715, -16.073], [-3.458, 0.698, -16.07], [-6.246, 3.696, -16.059], [-6.246, 0.708, -16.067], [-2.07, 2.216, -14.753], [-7.633, 2.199, -14.717], [-4.858, 2.199, -14.717], [-4.84, 5.159, -14.61], [-7.651, 5.16, -14.608], [-2.07, 5.157, -14.53], [-3.467, 3.551, -13.228], [-0.676, 3.55, -13.225], [-3.433, 0.872, -13.216], [-0.707, 0.875, -13.212], [-6.246, 3.607, -13.188], [-6.246, 0.802, -13.16], [-2.073, 2.236, -12.004], [-4.858, 2.2, -11.981], [-7.628, 2.201, -11.979], [-7.838, 5.22, -11.581], [-4.66, 5.219, -11.581], [-2.076, 2.986, -9.481], [-6.253, 2.773, -9.451], [-4.213, 4.388, -9.265], [-8.287, 4.392, -9.264], [-2.082, 1.51, -7.369], [-6.256, 1.431, -7.299], [-4.15, 0.026, -7.26], [-0.016, 0.027, -7.259], [-2.087, 2.952, -5.218], [-6.262, 2.952, -5.218], [-4.174, 4.428, -5.218], [0.0, 4.428, -5.218], [0.0, 0.0, -3.131], [-4.174, 0.0, -3.131], [-2.087, 1.476, -3.131], [-6.262, 1.476, -3.131], [-6.262, 2.952, -1.044], [-2.087, 2.952, -1.044], [0.0, 4.428, -1.044], [-4.174, 4.428, -1.044], [-4.174, 0.0, 1.044], [0.0, 0.0, 1.044], [-6.262, 1.476, 1.044], [-2.087, 1.476, 1.044], [-2.087, 2.952, 3.131], [-6.262, 2.952, 3.131], [-4.174, 4.428, 3.131], [0.0, 4.428, 3.131], [0.0, 0.0, 5.218], [-4.174, 0.0, 5.218], [-2.087, 1.476, 5.218], [-6.262, 1.476, 5.218], [-0.009, 4.398, 7.287], [-2.11, 2.948, 7.306], [-6.259, 2.949, 7.306], [-4.182, 4.436, 7.307], [-0.02, 5.899, 9.324], [-4.191, 0.02, 9.384], [-6.297, 1.454, 9.403], [-2.086, 1.459, 9.406], [-4.196, 4.233, 11.285], [-0.021, 4.542, 11.459], [-6.397, 2.9, 11.5], [-1.998, 2.902, 11.509], [-4.215, 4.946, 13.642], [-0.013, 5.505, 13.855], [-6.976, 1.995, 13.949], [-1.451, 1.98, 13.954], [-4.218, 1.946, 13.985], [-0.044, 3.263, 15.184], [-5.616, 0.579, 15.195], [-2.83, 0.582, 15.204], [-2.809, 3.293, 15.237], [-5.625, 3.297, 15.24], [-1.421, 4.88, 16.539], [-7.015, 4.879, 16.546], [-4.218, 4.875, 16.588], [-1.398, 1.88, 16.68], [-7.039, 1.88, 16.681], [-4.22, 1.923, 16.696], [-0.045, 3.417, 18.016], [-2.805, 0.413, 18.018], [-5.632, 0.414, 18.02], [-5.616, 3.404, 18.047], [-2.821, 3.404, 18.048], [-0.045, 0.397, 18.091], [-1.434, 1.916, 19.479], [-7.003, 1.916, 19.48], [-4.218, 1.904, 19.471], [-1.438, 4.852, 19.482], [-6.999, 4.852, 19.482], [-4.218, 4.868, 19.469], [-0.044, 0.434, 20.896], [-5.607, 0.435, 20.9], [-2.83, 0.435, 20.9], [-0.044, 3.379, 20.912], [-5.609, 3.381, 20.9], [-2.828, 3.381, 20.9], [-1.438, 1.907, 22.329], [-6.999, 1.907, 22.329], [-4.218, 1.908, 22.322], [-1.434, 4.86, 22.326], [-7.003, 4.86, 22.326], [-4.219, 4.861, 22.324]]}, "structure_relaxed_in_r2scan": {"lattice_angstrom": [[0.0, 5.904, 0.0], [-8.349, 0.0, 0.0], [-2.143, -0.288, 39.77]], "species": ["Ni", "Ni", "Ni", "Ni", "Ni", "Ni", "Al", "Al", "Al", "Al", "Al", "Al", "Ni", "Ni", "Ni", "Ni", "Ni", "Ni", "P", "P", "P", "In", "In", "In", "In", "P", "P", "P", "P", "In", "In", "In", "In", "P", "P", "In", "In", "P", "P", "In", "In", "P", "P", "In", "In", "P", "P", "In", "In", "P", "P", "In", "In", "P", "P", "P", "In", "In", "P", "In", "In", "P", "P", "P", "P", "In", "In", "In", "In", "P", "P", "P", "Ni", "Ni", "Ni", "Ni", "Ni", "Al", "Al", "Al", "Al", "Al", "Al", "Ni", "Ni", "Ni", "Ni", "Ni", "Ni", "Al", "Al", "Al", "Al", "Al", "Al", "Ni", "Ni", "Ni", "Ni", "Ni", "Ni", "Al", "Al", "Al", "Al", "Al", "Al"], "cartesian_positions_angstrom": [[-3.468, 3.715, -16.053], [-0.69, 0.684, -16.034], [-0.681, 3.715, -16.053], [-3.458, 0.684, -16.034], [-6.248, 3.712, -16.015], [-6.249, 0.678, -16.005], [-2.074, 2.213, -14.759], [-7.644, 2.196, -14.714], [-4.854, 2.195, -14.712], [-4.842, 5.148, -14.581], [-7.656, 5.148, -14.581], [-2.074, 5.147, -14.526], [-3.458, 3.52, -13.208], [-0.691, 3.52, -13.208], [-3.414, 0.887, -13.188], [-0.734, 0.888, -13.188], [-6.249, 3.537, -13.163], [-6.251, 0.856, -13.15], [-2.075, 2.223, -12.012], [-4.864, 2.184, -11.953], [-7.633, 2.185, -11.952], [-7.827, 5.207, -11.62], [-4.675, 5.207, -11.621], [-2.081, 2.987, -9.494], [-6.258, 2.806, -9.458], [-4.215, 4.397, -9.284], [-8.298, 4.4, -9.284], [-2.084, 1.515, -7.361], [-6.259, 1.446, -7.298], [-4.156, 0.032, -7.279], [-0.013, 0.033, -7.278], [-2.087, 2.952, -5.218], [-6.262, 2.952, -5.218], [-4.174, 4.428, -5.218], [0.0, 4.428, -5.218], [0.0, 0.0, -3.131], [-4.174, 0.0, -3.131], [-2.087, 1.476, -3.131], [-6.262, 1.476, -3.131], [-6.262, 2.952, -1.044], [-2.087, 2.952, -1.044], [0.0, 4.428, -1.044], [-4.174, 4.428, -1.044], [-4.174, 0.0, 1.044], [0.0, 0.0, 1.044], [-6.262, 1.476, 1.044], [-2.087, 1.476, 1.044], [-2.087, 2.952, 3.131], [-6.262, 2.952, 3.131], [-4.174, 4.428, 3.131], [0.0, 4.428, 3.131], [0.0, 0.0, 5.218], [-4.174, 0.0, 5.218], [-2.087, 1.476, 5.218], [-6.262, 1.476, 5.218], [-0.008, 4.404, 7.289], [-2.107, 2.95, 7.323], [-6.257, 2.95, 7.323], [-4.182, 4.443, 7.312], [-0.014, 5.888, 9.359], [-4.186, 0.035, 9.404], [-6.297, 1.462, 9.412], [-2.078, 1.465, 9.415], [-4.193, 4.258, 11.306], [-0.018, 4.514, 11.487], [-6.377, 2.892, 11.539], [-2.009, 2.893, 11.546], [-4.211, 4.947, 13.689], [-0.012, 5.491, 13.892], [-6.967, 1.985, 13.978], [-1.457, 1.97, 13.983], [-4.217, 1.954, 13.942], [-0.043, 3.245, 15.174], [-5.609, 0.618, 15.19], [-2.83, 0.62, 15.196], [-2.815, 3.265, 15.239], [-5.614, 3.269, 15.241], [-1.428, 4.88, 16.543], [-7.005, 4.88, 16.547], [-4.216, 4.875, 16.599], [-1.396, 1.891, 16.706], [-7.037, 1.892, 16.705], [-4.217, 1.925, 16.72], [-0.043, 3.441, 18.012], [-2.801, 0.41, 18.007], [-5.633, 0.41, 18.007], [-5.615, 3.415, 18.039], [-2.818, 3.415, 18.039], [-0.043, 0.384, 18.06], [-1.428, 1.917, 19.467], [-7.006, 1.917, 19.466], [-4.217, 1.909, 19.458], [-1.438, 4.858, 19.475], [-6.996, 4.858, 19.475], [-4.217, 4.87, 19.461], [-0.043, 0.439, 20.873], [-5.608, 0.455, 20.872], [-2.826, 0.454, 20.871], [-0.043, 3.383, 20.881], [-5.611, 3.37, 20.884], [-2.824, 3.37, 20.884], [-1.427, 1.906, 22.305], [-7.007, 1.906, 22.306], [-4.217, 1.906, 22.292], [-1.434, 4.868, 22.295], [-7.0, 4.868, 22.295], [-4.217, 4.87, 22.293]]}}, {"contact_face": "(100)", "contact_strains_percent": [3.1, -2.8], "area_angstrom2": 98.6, "formula": "Al48In48Ni55P51", "electron_barrier_eV": 0.25, "hole_barrier_eV": 1.08, "interface_energy_J_per_m2": 1.15, "k_mesh": [4, 2, 1], "largest_force_eV_per_angstrom": 0.055, "relaxation_settled": true, "thickest_mixed_layer_angstrom": 0.0, "contact_atoms": 103, "contact_atoms_over_3.6_angstrom_from_the_semiconductors": 61, "structure_from_the_learned_potential": {"lattice_angstrom": [[8.349, 0.0, 0.0], [0.0, 11.807, 0.0], [2.086, -1.234, 37.688]], "species": ["Ni", "Ni", "Ni", "Ni", "Ni", "Ni", "Ni", "Ni", "Ni", "Ni", "Ni", "Ni", "Al", "Al", "Al", "Al", "Al", "Al", "Al", "Al", "Al", "Al", "Al", "Al", "Ni", "Ni", "Ni", "Ni", "Ni", "Ni", "Ni", "Ni", "Ni", "Ni", "P", "P", "In", "In", "P", "P", "P", "In", "In", "In", "P", "In", "In", "P", "In", "P", "P", "P", "In", "In", "P", "P", "P", "In", "In", "In", "In", "In", "In", "P", "P", "P", "P", "In", "In", "In", "In", "P", "P", "P", "P", "In", "In", "In", "In", "P", "P", "P", "P", "In", "In", "In", "In", "P", "P", "P", "P", "In", "In", "In", "In", "P", "P", "P", "P", "In", "In", "In", "In", "P", "P", "P", "P", "In", "In", "P", "P", "In", "P", "In", "P", "P", "P", "In", "P", "In", "In", "P", "In", "In", "In", "P", "In", "P", "In", "P", "P", "P", "P", "Ni", "Ni", "Ni", "Ni", "Ni", "Ni", "Ni", "Ni", "Ni", "Al", "Al", "Al", "Al", "Al", "Al", "Al", "Al", "Al", "Al", "Al", "Al", "Ni", "Ni", "Ni", "Ni", "Ni", "Ni", "Ni", "Ni", "Ni", "Ni", "Ni", "Ni", "Al", "Al", "Al", "Al", "Al", "Al", "Al", "Al", "Al", "Al", "Al", "Al", "Ni", "Ni", "Ni", "Ni", "Ni", "Ni", "Ni", "Ni", "Ni", "Ni", "Ni", "Ni", "Al", "Al", "Al", "Al", "Al", "Al", "Al", "Al", "Al", "Al", "Al", "Al"], "cartesian_positions_angstrom": [[4.374, 5.643, -16.044], [0.202, 5.649, -16.03], [4.358, 1.736, -15.957], [6.444, 11.59, -15.95], [4.368, 9.613, -15.962], [2.251, 11.596, -15.942], [0.15, 1.731, -15.934], [6.476, 7.582, -15.943], [2.271, 3.735, -15.94], [0.186, 9.607, -15.94], [2.294, 7.622, -15.92], [6.454, 3.707, -15.918], [6.468, 9.628, -14.598], [2.256, 1.765, -14.58], [4.399, 7.54, -14.587], [0.206, 7.532, -14.538], [6.423, 1.711, -14.519], [4.364, 3.739, -14.509], [4.322, 11.6, -14.493], [0.193, 3.76, -14.481], [2.276, 9.68, -14.486], [0.139, 11.564, -14.468], [6.457, 5.64, -14.471], [2.292, 5.667, -14.459], [2.371, 7.74, -13.231], [6.403, 7.695, -13.198], [4.49, 9.542, -13.169], [2.275, 3.662, -13.155], [6.465, 3.652, -13.127], [2.166, 11.709, -13.118], [0.146, 9.358, -13.045], [0.164, 1.805, -12.994], [4.345, 1.799, -12.962], [6.255, 11.592, -12.884], [4.277, 7.567, -12.081], [6.481, 9.519, -11.983], [4.336, 4.92, -11.903], [0.041, 5.183, -11.887], [2.226, 1.869, -11.862], [6.436, 1.822, -11.851], [0.865, 7.708, -11.677], [0.219, 11.49, -11.419], [4.064, 11.452, -11.416], [1.908, 8.694, -9.447], [0.049, 4.352, -9.437], [2.144, 2.897, -9.441], [6.344, 2.838, -9.426], [4.261, 4.327, -9.411], [6.244, 9.073, -9.376], [3.994, 10.27, -9.233], [0.044, 10.456, -9.157], [6.288, 7.399, -7.409], [8.352, 5.861, -7.352], [4.213, 5.884, -7.351], [2.096, 7.317, -7.309], [2.105, 1.522, -7.3], [6.234, 1.461, -7.292], [4.134, 0.023, -7.244], [0.017, 0.122, -7.158], [2.087, 2.952, -5.218], [2.087, 8.855, -5.218], [6.262, 2.952, -5.218], [6.262, 8.855, -5.218], [0.0, 10.331, -5.218], [0.0, 4.428, -5.218], [4.174, 10.331, -5.218], [4.174, 4.428, -5.218], [4.174, 5.904, -3.131], [4.174, 0.0, -3.131], [0.0, 5.904, -3.131], [0.0, 0.0, -3.131], [2.087, 1.476, -3.131], [2.087, 7.38, -3.131], [6.262, 1.476, -3.131], [6.262, 7.38, -3.131], [6.262, 8.855, -1.044], [6.262, 2.952, -1.044], [2.087, 8.855, -1.044], [2.087, 2.952, -1.044], [4.174, 4.428, -1.044], [4.174, 10.331, -1.044], [0.0, 4.428, -1.044], [0.0, 10.331, -1.044], [0.0, 0.0, 1.044], [0.0, 5.904, 1.044], [4.174, 0.0, 1.044], [4.174, 5.904, 1.044], [6.262, 7.38, 1.044], [6.262, 1.476, 1.044], [2.087, 7.38, 1.044], [2.087, 1.476, 1.044], [2.087, 2.952, 3.131], [2.087, 8.855, 3.131], [6.262, 2.952, 3.131], [6.262, 8.855, 3.131], [0.0, 10.331, 3.131], [0.0, 4.428, 3.131], [4.174, 10.331, 3.131], [4.174, 4.428, 3.131], [4.174, 5.904, 5.218], [4.174, 0.0, 5.218], [0.0, 5.904, 5.218], [0.0, 0.0, 5.218], [2.087, 1.476, 5.218], [2.087, 7.38, 5.218], [6.262, 1.476, 5.218], [6.262, 7.38, 5.218], [2.127, 3.037, 7.175], [6.206, 3.056, 7.185], [0.006, 4.372, 7.221], [4.146, 4.515, 7.331], [6.289, 8.813, 7.367], [4.17, 10.258, 7.359], [2.048, 8.799, 7.375], [8.349, 10.348, 7.398], [2.164, 1.559, 9.184], [6.251, 1.581, 9.198], [4.221, 0.045, 9.338], [6.312, 7.121, 9.329], [0.014, 0.202, 9.366], [0.031, 5.623, 9.398], [1.943, 7.312, 9.48], [4.088, 5.897, 9.512], [2.314, 2.531, 11.495], [5.933, 2.525, 11.508], [4.214, 4.644, 11.824], [6.525, 7.49, 11.825], [0.146, 4.578, 11.86], [1.431, 8.24, 11.89], [4.191, 0.411, 11.965], [0.25, 0.4, 11.983], [6.637, 10.16, 12.086], [3.981, 8.424, 12.294], [8.255, 2.492, 12.85], [6.444, 4.566, 13.04], [2.21, 4.552, 13.059], [6.464, 0.398, 13.082], [2.254, 0.399, 13.143], [4.561, 10.385, 13.163], [4.412, 6.395, 13.193], [0.139, 6.341, 13.207], [0.244, 10.406, 13.23], [2.269, 6.486, 14.513], [2.231, 2.482, 14.504], [2.328, 10.237, 14.519], [4.333, 4.392, 14.525], [6.421, 2.485, 14.523], [0.192, 8.36, 14.555], [0.146, 4.391, 14.571], [4.347, 0.551, 14.573], [6.447, 6.445, 14.597], [0.168, 0.558, 14.605], [6.505, 10.244, 14.614], [4.387, 8.372, 14.66], [2.259, 4.426, 15.946], [2.271, 0.515, 15.941], [6.427, 0.508, 15.961], [0.185, 6.411, 15.971], [0.219, 10.315, 15.98], [4.347, 6.395, 15.983], [4.38, 10.339, 15.996], [6.413, 4.414, 15.997], [4.349, 2.48, 15.98], [0.169, 2.478, 16.008], [2.298, 8.367, 16.078], [6.457, 8.36, 16.09], [2.285, 10.358, 17.43], [6.456, 10.354, 17.446], [4.35, 0.5, 17.427], [2.262, 2.467, 17.412], [0.181, 0.49, 17.42], [6.437, 2.459, 17.424], [4.344, 4.438, 17.428], [2.274, 6.383, 17.432], [0.18, 4.441, 17.424], [6.446, 6.382, 17.446], [4.367, 8.371, 17.469], [0.198, 8.366, 17.452], [2.264, 0.5, 18.858], [6.443, 0.498, 18.863], [4.347, 2.463, 18.844], [2.271, 4.427, 18.866], [0.184, 2.456, 18.847], [6.448, 4.425, 18.867], [4.361, 6.4, 18.878], [2.279, 8.373, 18.868], [0.196, 6.392, 18.867], [6.455, 8.372, 18.875], [4.358, 10.354, 18.883], [0.192, 10.347, 18.866], [2.266, 10.344, 20.308], [6.442, 10.345, 20.306], [4.346, 0.516, 20.298], [2.267, 2.448, 20.293], [0.178, 0.509, 20.297], [6.444, 2.449, 20.285], [4.364, 4.435, 20.286], [2.283, 6.407, 20.294], [0.194, 4.414, 20.283], [6.457, 6.404, 20.287], [4.36, 8.371, 20.319], [0.192, 8.362, 20.299]]}, "structure_relaxed_in_r2scan": {"lattice_angstrom": [[8.349, 0.0, 0.0], [0.0, 11.807, 0.0], [2.085, -1.238, 37.707]], "species": ["Ni", "Ni", "Ni", "Ni", "Ni", "Ni", "Ni", "Ni", "Ni", "Ni", "Ni", "Ni", "Al", "Al", "Al", "Al", "Al", "Al", "Al", "Al", "Al", "Al", "Al", "Al", "Ni", "Ni", "Ni", "Ni", "Ni", "Ni", "Ni", "Ni", "Ni", "Ni", "P", "P", "In", "In", "P", "P", "P", "In", "In", "In", "P", "In", "In", "P", "In", "P", "P", "P", "In", "In", "P", "P", "P", "In", "In", "In", "In", "In", "In", "P", "P", "P", "P", "In", "In", "In", "In", "P", "P", "P", "P", "In", "In", "In", "In", "P", "P", "P", "P", "In", "In", "In", "In", "P", "P", "P", "P", "In", "In", "In", "In", "P", "P", "P", "P", "In", "In", "In", "In", "P", "P", "P", "P", "In", "In", "P", "P", "In", "P", "In", "P", "P", "P", "In", "P", "In", "In", "P", "In", "In", "In", "P", "In", "P", "In", "P", "P", "P", "P", "Ni", "Ni", "Ni", "Ni", "Ni", "Ni", "Ni", "Ni", "Ni", "Al", "Al", "Al", "Al", "Al", "Al", "Al", "Al", "Al", "Al", "Al", "Al", "Ni", "Ni", "Ni", "Ni", "Ni", "Ni", "Ni", "Ni", "Ni", "Ni", "Ni", "Ni", "Al", "Al", "Al", "Al", "Al", "Al", "Al", "Al", "Al", "Al", "Al", "Al", "Ni", "Ni", "Ni", "Ni", "Ni", "Ni", "Ni", "Ni", "Ni", "Ni", "Ni", "Ni", "Al", "Al", "Al", "Al", "Al", "Al", "Al", "Al", "Al", "Al", "Al", "Al"], "cartesian_positions_angstrom": [[4.374, 5.647, -16.033], [0.204, 5.652, -16.02], [4.359, 1.743, -15.933], [6.426, 11.594, -15.925], [4.377, 9.604, -15.954], [2.231, 11.609, -15.938], [0.152, 1.737, -15.898], [6.472, 7.597, -15.925], [2.274, 3.728, -15.95], [0.189, 9.6, -15.929], [2.3, 7.637, -15.936], [6.456, 3.698, -15.919], [6.481, 9.636, -14.585], [2.258, 1.776, -14.576], [4.385, 7.542, -14.582], [0.211, 7.529, -14.551], [6.419, 1.702, -14.495], [4.366, 3.743, -14.524], [4.304, 11.592, -14.507], [0.203, 3.776, -14.502], [2.274, 9.701, -14.5], [0.13, 11.557, -14.463], [6.463, 5.635, -14.475], [2.298, 5.675, -14.474], [2.364, 7.775, -13.229], [6.379, 7.695, -13.211], [4.507, 9.522, -13.179], [2.281, 3.673, -13.15], [6.476, 3.647, -13.131], [2.144, 11.747, -13.105], [0.163, 9.305, -13.029], [0.189, 1.852, -12.985], [4.316, 1.79, -12.966], [6.175, 11.582, -12.882], [4.257, 7.573, -12.055], [6.496, 9.518, -11.992], [4.355, 4.914, -11.935], [0.082, 5.146, -11.917], [2.222, 1.875, -11.859], [6.441, 1.791, -11.865], [0.899, 7.679, -11.659], [0.17, 11.506, -11.449], [4.033, 11.431, -11.422], [1.922, 8.691, -9.457], [0.036, 4.344, -9.44], [2.138, 2.906, -9.437], [6.334, 2.83, -9.44], [4.258, 4.327, -9.43], [6.246, 9.069, -9.401], [3.996, 10.271, -9.227], [0.054, 10.452, -9.179], [6.287, 7.405, -7.406], [8.347, 5.861, -7.363], [4.216, 5.882, -7.369], [2.093, 7.32, -7.306], [2.106, 1.524, -7.292], [6.239, 1.46, -7.288], [4.137, 0.027, -7.247], [0.023, 0.114, -7.174], [2.087, 2.952, -5.218], [2.087, 8.855, -5.218], [6.262, 2.952, -5.218], [6.262, 8.855, -5.218], [0.0, 10.331, -5.218], [0.0, 4.428, -5.218], [4.174, 10.331, -5.218], [4.174, 4.428, -5.218], [4.174, 5.904, -3.131], [4.174, 0.0, -3.131], [0.0, 5.904, -3.131], [0.0, 0.0, -3.131], [2.087, 1.476, -3.131], [2.087, 7.38, -3.131], [6.262, 1.476, -3.131], [6.262, 7.38, -3.131], [6.262, 8.855, -1.044], [6.262, 2.952, -1.044], [2.087, 8.855, -1.044], [2.087, 2.952, -1.044], [4.174, 4.428, -1.044], [4.174, 10.331, -1.044], [0.0, 4.428, -1.044], [0.0, 10.331, -1.044], [0.0, 0.0, 1.044], [0.0, 5.904, 1.044], [4.174, 0.0, 1.044], [4.174, 5.904, 1.044], [6.262, 7.38, 1.044], [6.262, 1.476, 1.044], [2.087, 7.38, 1.044], [2.087, 1.476, 1.044], [2.087, 2.952, 3.131], [2.087, 8.855, 3.131], [6.262, 2.952, 3.131], [6.262, 8.855, 3.131], [0.0, 10.331, 3.131], [0.0, 4.428, 3.131], [4.174, 10.331, 3.131], [4.174, 4.428, 3.131], [4.174, 5.904, 5.218], [4.174, 0.0, 5.218], [0.0, 5.904, 5.218], [0.0, 0.0, 5.218], [2.087, 1.476, 5.218], [2.087, 7.38, 5.218], [6.262, 1.476, 5.218], [6.262, 7.38, 5.218], [2.136, 3.03, 7.183], [6.213, 3.06, 7.186], [0.015, 4.37, 7.214], [4.152, 4.517, 7.326], [6.294, 8.804, 7.394], [4.173, 10.258, 7.357], [2.047, 8.798, 7.377], [8.348, 10.347, 7.397], [2.167, 1.557, 9.196], [6.27, 1.597, 9.202], [4.241, 0.06, 9.334], [6.314, 7.11, 9.345], [0.015, 0.183, 9.395], [0.037, 5.616, 9.399], [1.935, 7.321, 9.477], [4.078, 5.905, 9.518], [2.316, 2.516, 11.514], [5.946, 2.523, 11.521], [4.213, 4.609, 11.813], [6.519, 7.474, 11.86], [0.155, 4.567, 11.866], [1.385, 8.274, 11.892], [4.218, 0.392, 11.968], [0.251, 0.408, 12.011], [6.635, 10.124, 12.062], [3.94, 8.417, 12.303], [8.258, 2.521, 12.873], [6.433, 4.578, 13.023], [2.209, 4.563, 13.039], [6.445, 0.384, 13.061], [2.293, 0.388, 13.131], [4.53, 10.381, 13.157], [4.419, 6.387, 13.156], [0.142, 6.328, 13.2], [0.249, 10.42, 13.24], [2.274, 6.496, 14.506], [2.227, 2.481, 14.506], [2.327, 10.233, 14.534], [4.326, 4.402, 14.517], [6.413, 2.482, 14.534], [0.194, 8.357, 14.555], [0.155, 4.39, 14.555], [4.346, 0.541, 14.572], [6.447, 6.458, 14.595], [0.172, 0.564, 14.589], [6.499, 10.242, 14.59], [4.379, 8.366, 14.666], [2.267, 4.446, 15.925], [2.271, 0.502, 15.929], [6.422, 0.49, 15.938], [0.188, 6.395, 15.94], [0.216, 10.329, 15.967], [4.347, 6.38, 15.991], [4.388, 10.347, 16.015], [6.417, 4.436, 15.96], [4.337, 2.484, 15.957], [0.159, 2.482, 15.977], [2.292, 8.362, 16.072], [6.451, 8.358, 16.077], [2.278, 10.359, 17.43], [6.459, 10.359, 17.439], [4.346, 0.516, 17.425], [2.257, 2.469, 17.4], [0.179, 0.503, 17.408], [6.433, 2.461, 17.41], [4.348, 4.432, 17.431], [2.266, 6.379, 17.434], [0.183, 4.438, 17.416], [6.452, 6.378, 17.448], [4.362, 8.363, 17.468], [0.197, 8.355, 17.438], [2.256, 0.502, 18.86], [6.444, 0.497, 18.861], [4.345, 2.468, 18.866], [2.267, 4.423, 18.877], [0.178, 2.454, 18.878], [6.456, 4.422, 18.885], [4.366, 6.406, 18.895], [2.269, 8.375, 18.866], [0.19, 6.387, 18.88], [6.458, 8.376, 18.866], [4.357, 10.355, 18.874], [0.183, 10.351, 18.856], [2.257, 10.344, 20.334], [6.434, 10.344, 20.332], [4.342, 0.511, 20.31], [2.27, 2.442, 20.31], [0.177, 0.497, 20.319], [6.442, 2.444, 20.302], [4.364, 4.436, 20.304], [2.28, 6.408, 20.302], [0.198, 4.418, 20.306], [6.46, 6.407, 20.296], [4.36, 8.383, 20.338], [0.194, 8.367, 20.317]]}}, {"contact_face": "(110)", "contact_strains_percent": [3.1, 3.1], "area_angstrom2": 49.3, "formula": "Al29In24Ni28P26", "electron_barrier_eV": 0.19, "hole_barrier_eV": 1.15, "interface_energy_J_per_m2": 1.14, "rough_electron_barriers_at_the_semiconductors_upper_and_lower_faces_from_the_field_in_its_middle_eV": [0.05, 0.33], "k_mesh": [4, 4, 1], "largest_force_eV_per_angstrom": 0.038, "relaxation_settled": true, "thickest_mixed_layer_angstrom": 0.4, "contact_atoms": 57, "contact_atoms_over_3.6_angstrom_from_the_semiconductors": 38, "structure_from_the_learned_potential": {"lattice_angstrom": [[4.174, 5.904, 0.0], [-4.174, 5.904, 0.0], [0.731, 2.92, 40.371]], "species": ["Al", "Al", "Al", "Ni", "Ni", "Al", "Ni", "Ni", "Ni", "Ni", "Al", "Ni", "Al", "Ni", "Al", "Al", "P", "P", "In", "In", "P", "P", "In", "P", "In", "In", "P", "P", "P", "In", "In", "In", "In", "P", "P", "In", "In", "P", "P", "In", "In", "P", "P", "In", "In", "P", "P", "In", "In", "P", "P", "In", "In", "P", "P", "In", "In", "P", "P", "P", "P", "In", "In", "In", "Al", "P", "P", "Ni", "Ni", "Ni", "Al", "Al", "Ni", "Al", "Al", "Ni", "Ni", "Ni", "Ni", "Al", "Al", "Al", "Al", "Ni", "Al", "Ni", "Al", "Ni", "Al", "Ni", "Al", "Ni", "Al", "Ni", "Al", "Ni", "Al", "Ni", "Al", "Ni", "Al", "Ni", "Al", "Ni", "Al", "Ni", "Al"], "cartesian_positions_angstrom": [[0.013, 2.053, -17.42], [0.013, 7.94, -17.393], [0.014, 10.901, -17.368], [2.087, 6.41, -17.333], [-2.06, 6.408, -17.334], [0.014, 5.004, -17.314], [-2.079, 3.59, -17.316], [2.104, 3.591, -17.316], [0.009, 0.671, -15.48], [0.014, 9.309, -15.434], [-2.12, 7.94, -15.425], [0.014, 3.36, -15.416], [2.144, 7.941, -15.422], [0.009, 6.668, -15.308], [2.082, 5.019, -15.246], [-2.052, 5.017, -15.247], [0.016, 4.936, -13.856], [0.016, 10.963, -13.857], [0.0, 8.243, -13.165], [0.008, 0.275, -11.556], [1.905, 7.444, -11.504], [-1.884, 7.44, -11.495], [0.011, 5.659, -11.325], [0.008, 10.483, -9.48], [1.98, 8.844, -9.394], [-1.966, 8.846, -9.39], [0.007, 4.24, -9.286], [2.06, 7.38, -7.305], [-2.052, 7.378, -7.303], [0.003, 0.034, -7.304], [0.004, 5.876, -7.3], [-2.087, 8.855, -5.218], [-2.087, 2.952, -5.218], [0.0, 10.331, -5.218], [0.0, 4.428, -5.218], [-4.174, 5.904, -3.131], [0.0, 5.904, -3.131], [-2.087, 7.38, -3.131], [2.087, 7.38, -3.131], [-2.087, 8.855, -1.044], [-2.087, 2.952, -1.044], [0.0, 10.331, -1.044], [0.0, 4.428, -1.044], [-4.174, 5.904, 1.044], [0.0, 5.904, 1.044], [-2.087, 7.38, 1.044], [2.087, 7.38, 1.044], [-2.087, 8.855, 3.131], [-2.087, 2.952, 3.131], [0.0, 10.331, 3.131], [0.0, 4.428, 3.131], [-4.174, 5.904, 5.218], [0.0, 5.904, 5.218], [-2.087, 7.38, 5.218], [2.087, 7.38, 5.218], [-1.972, 2.98, 7.234], [-2.034, 8.87, 7.254], [0.057, 4.52, 7.347], [0.044, 10.362, 7.352], [-1.629, 7.795, 9.553], [-1.359, 2.021, 9.58], [3.209, 5.362, 9.601], [-1.044, 5.255, 9.638], [0.617, 8.046, 10.888], [0.67, 2.223, 10.994], [1.036, 4.882, 11.294], [-3.206, 4.978, 11.395], [-3.464, 6.604, 12.954], [0.722, 6.439, 12.999], [0.72, 3.438, 13.034], [2.872, 4.985, 13.051], [-1.338, 4.973, 13.059], [0.71, 9.343, 13.08], [-1.359, 2.016, 13.112], [-1.357, 7.91, 13.13], [-1.33, 9.437, 15.014], [-1.358, 3.527, 15.016], [2.839, 6.413, 15.022], [-1.338, 6.404, 15.028], [-3.423, 4.988, 15.051], [0.755, 4.969, 15.058], [0.744, 7.9, 15.063], [0.744, 2.02, 15.066], [-3.428, 6.448, 17.045], [-1.341, 4.965, 17.046], [0.749, 3.49, 17.043], [-1.34, 7.922, 17.028], [0.746, 6.444, 17.046], [2.837, 4.968, 17.044], [0.746, 9.392, 17.047], [-1.342, 2.018, 17.029], [2.833, 6.44, 19.032], [-3.429, 4.965, 19.037], [-1.342, 3.494, 19.035], [0.746, 2.015, 19.027], [-1.343, 6.44, 19.033], [0.746, 4.97, 19.035], [-1.342, 9.398, 19.034], [0.745, 7.922, 19.029], [0.745, 6.451, 21.018], [2.834, 4.97, 21.047], [0.744, 9.387, 21.03], [-1.344, 2.014, 21.018], [-3.43, 6.441, 21.017], [-1.344, 4.97, 21.047], [0.745, 3.491, 21.008], [-1.34, 7.917, 21.017]]}, "structure_relaxed_in_r2scan": {"lattice_angstrom": [[4.174, 5.904, 0.0], [-4.174, 5.904, 0.0], [0.748, 2.927, 40.347]], "species": ["Al", "Al", "Al", "Ni", "Ni", "Al", "Ni", "Ni", "Ni", "Ni", "Al", "Ni", "Al", "Ni", "Al", "Al", "P", "P", "In", "In", "P", "P", "In", "P", "In", "In", "P", "P", "P", "In", "In", "In", "In", "P", "P", "In", "In", "P", "P", "In", "In", "P", "P", "In", "In", "P", "P", "In", "In", "P", "P", "In", "In", "P", "P", "In", "In", "P", "P", "P", "P", "In", "In", "In", "Al", "P", "P", "Ni", "Ni", "Ni", "Al", "Al", "Ni", "Al", "Al", "Ni", "Ni", "Ni", "Ni", "Al", "Al", "Al", "Al", "Ni", "Al", "Ni", "Al", "Ni", "Al", "Ni", "Al", "Ni", "Al", "Ni", "Al", "Ni", "Al", "Ni", "Al", "Ni", "Al", "Ni", "Al", "Ni", "Al", "Ni", "Al"], "cartesian_positions_angstrom": [[0.005, 2.044, -17.42], [0.007, 7.937, -17.396], [0.009, 10.891, -17.401], [2.082, 6.402, -17.344], [-2.062, 6.4, -17.343], [0.01, 4.998, -17.322], [-2.08, 3.59, -17.327], [2.099, 3.589, -17.326], [0.012, 0.594, -15.49], [0.007, 9.355, -15.454], [-2.12, 7.93, -15.452], [0.011, 3.369, -15.407], [2.142, 7.931, -15.452], [0.012, 6.644, -15.312], [2.076, 5.012, -15.239], [-2.046, 5.01, -15.239], [0.02, 4.928, -13.836], [0.025, 10.944, -13.82], [0.009, 8.242, -13.183], [0.009, 0.307, -11.568], [1.898, 7.441, -11.513], [-1.879, 7.44, -11.512], [0.01, 5.661, -11.315], [0.006, 10.5, -9.48], [1.971, 8.849, -9.406], [-1.958, 8.849, -9.405], [0.007, 4.236, -9.276], [2.058, 7.386, -7.303], [-2.051, 7.386, -7.302], [0.003, 0.034, -7.312], [0.004, 5.875, -7.306], [-2.087, 8.855, -5.218], [-2.087, 2.952, -5.218], [0.0, 10.331, -5.218], [0.0, 4.428, -5.218], [-4.174, 5.904, -3.131], [0.0, 5.904, -3.131], [-2.087, 7.38, -3.131], [2.087, 7.38, -3.131], [-2.087, 8.855, -1.044], [-2.087, 2.952, -1.044], [0.0, 10.331, -1.044], [0.0, 4.428, -1.044], [-4.174, 5.904, 1.044], [0.0, 5.904, 1.044], [-2.087, 7.38, 1.044], [2.087, 7.38, 1.044], [-2.087, 8.855, 3.131], [-2.087, 2.952, 3.131], [0.0, 10.331, 3.131], [0.0, 4.428, 3.131], [-4.174, 5.904, 5.218], [0.0, 5.904, 5.218], [-2.087, 7.38, 5.218], [2.087, 7.38, 5.218], [-1.974, 2.976, 7.253], [-2.029, 8.869, 7.266], [0.057, 4.524, 7.349], [0.044, 10.371, 7.35], [-1.623, 7.79, 9.562], [-1.365, 1.99, 9.582], [3.211, 5.33, 9.621], [-1.041, 5.247, 9.647], [0.616, 8.035, 10.896], [0.655, 2.232, 10.987], [1.044, 4.867, 11.278], [-3.182, 4.978, 11.376], [-3.472, 6.59, 12.938], [0.714, 6.407, 12.986], [0.719, 3.446, 13.028], [2.859, 4.98, 13.065], [-1.349, 4.971, 13.075], [0.708, 9.362, 13.067], [-1.364, 2.015, 13.121], [-1.357, 7.906, 13.138], [-1.332, 9.427, 15.021], [-1.364, 3.521, 15.026], [2.832, 6.417, 15.028], [-1.34, 6.408, 15.033], [-3.427, 4.985, 15.049], [0.751, 4.968, 15.053], [0.743, 7.9, 15.048], [0.741, 2.015, 15.054], [-3.436, 6.443, 17.026], [-1.343, 4.965, 17.035], [0.747, 3.495, 17.018], [-1.341, 7.921, 17.02], [0.744, 6.438, 17.028], [2.835, 4.966, 17.033], [0.745, 9.398, 17.032], [-1.343, 2.018, 17.02], [2.835, 6.441, 19.021], [-3.428, 4.963, 19.024], [-1.339, 3.494, 19.023], [0.748, 2.016, 19.005], [-1.34, 6.442, 19.02], [0.747, 4.97, 19.02], [-1.341, 9.397, 19.022], [0.748, 7.921, 19.01], [0.751, 6.46, 21.0], [2.841, 4.97, 21.02], [0.75, 9.377, 21.011], [-1.34, 2.013, 20.987], [-3.426, 6.442, 20.988], [-1.338, 4.971, 21.021], [0.748, 3.493, 20.983], [-1.338, 7.916, 20.987]]}}, {"contact_face": "(210)", "contact_strains_percent": [3.1, -2.2], "area_angstrom2": 73.9, "formula": "Al37In39Ni38P43", "electron_barrier_eV": 0.11, "hole_barrier_eV": 1.23, "interface_energy_J_per_m2": 1.38, "rough_electron_barriers_at_the_semiconductors_upper_and_lower_faces_from_the_field_in_its_middle_eV": [0.02, 0.19], "k_mesh": [4, 2, 1], "largest_force_eV_per_angstrom": 0.09, "relaxation_settled": true, "thickest_mixed_layer_angstrom": 0.7, "contact_atoms": 75, "contact_atoms_over_3.6_angstrom_from_the_semiconductors": 44, "structure_from_the_learned_potential": {"lattice_angstrom": [[0.0, 5.904, 0.0], [-12.523, 0.0, 0.0], [-3.906, -0.131, 40.261]], "species": ["Al", "Al", "Al", "Al", "Ni", "Ni", "Ni", "Ni", "Al", "Al", "Al", "Al", "Ni", "Ni", "Ni", "Ni", "Al", "Al", "Al", "Al", "Ni", "Ni", "Al", "P", "P", "In", "P", "In", "P", "In", "In", "P", "In", "P", "In", "P", "P", "In", "P", "In", "In", "P", "P", "In", "In", "P", "P", "In", "In", "In", "In", "P", "P", "P", "In", "In", "In", "P", "P", "P", "In", "In", "In", "P", "P", "P", "In", "In", "In", "P", "P", "P", "In", "In", "In", "P", "P", "P", "In", "In", "In", "P", "P", "P", "In", "P", "In", "In", "P", "P", "P", "In", "P", "P", "In", "In", "In", "P", "In", "In", "P", "P", "Al", "P", "P", "Ni", "Ni", "Ni", "Ni", "P", "Al", "Al", "Al", "Ni", "Ni", "Ni", "Ni", "Al", "Al", "Al", "Al", "Ni", "Ni", "Ni", "Ni", "Al", "Al", "Al", "Al", "Ni", "Ni", "Ni", "Ni", "Al", "Al", "Al", "Al", "Ni", "Ni", "Ni", "Ni", "Al", "Al", "Al", "Al", "Ni", "Ni", "Ni", "Ni", "Al", "Al", "Al", "Al", "Ni", "Ni", "Ni", "Ni"], "cartesian_positions_angstrom": [[-4.848, 4.761, -18.411], [-4.835, 1.786, -18.389], [-11.094, 1.782, -18.304], [-11.077, 4.776, -18.303], [-6.708, 3.306, -17.745], [-0.407, 3.304, -17.663], [-6.734, 0.314, -17.715], [-0.472, 0.288, -17.62], [-8.576, 4.747, -17.093], [-2.359, 1.851, -17.022], [-8.574, 1.864, -17.03], [-2.318, 4.675, -16.988], [-4.31, 3.314, -16.539], [-4.149, 0.225, -16.517], [-10.554, 3.269, -16.396], [-10.429, 0.329, -16.36], [-6.006, 1.749, -15.934], [-12.432, 1.782, -15.813], [-12.326, 4.78, -15.723], [-6.063, 4.813, -15.773], [-7.895, 0.402, -15.213], [-1.826, 0.388, -15.175], [-9.748, 4.684, -14.686], [-3.895, 0.622, -14.364], [-4.404, 2.857, -14.325], [-9.992, 1.827, -14.233], [-0.898, 4.864, -13.671], [-1.708, 2.483, -13.606], [-7.726, 4.783, -13.524], [-6.97, 2.334, -13.457], [-4.151, 0.137, -11.692], [-10.408, 1.362, -11.656], [-0.028, 5.847, -11.474], [-2.029, 1.508, -11.299], [-8.328, 5.814, -11.244], [-6.308, 1.432, -11.23], [-4.162, 4.528, -9.523], [-10.46, 2.848, -9.494], [-12.48, 4.394, -9.398], [-2.11, 3.038, -9.319], [-6.194, 3.025, -9.284], [-8.385, 4.308, -9.268], [-10.445, 1.47, -7.335], [-4.157, 5.906, -7.327], [0.011, 5.894, -7.306], [-2.076, 1.481, -7.298], [-6.247, 1.462, -7.278], [-8.364, 5.917, -7.272], [-10.436, 2.952, -5.218], [-6.262, 2.952, -5.218], [-2.087, 2.952, -5.218], [0.0, 4.428, -5.218], [-8.349, 4.428, -5.218], [-4.174, 4.428, -5.218], [-8.349, 0.0, -3.131], [-4.174, 0.0, -3.131], [0.0, 0.0, -3.131], [-10.436, 1.476, -3.131], [-6.262, 1.476, -3.131], [-2.087, 1.476, -3.131], [-6.262, 2.952, -1.044], [-2.087, 2.952, -1.044], [-10.436, 2.952, -1.044], [-8.349, 4.428, -1.044], [-4.174, 4.428, -1.044], [0.0, 4.428, -1.044], [-4.174, 0.0, 1.044], [0.0, 0.0, 1.044], [-8.349, 0.0, 1.044], [-6.262, 1.476, 1.044], [-2.087, 1.476, 1.044], [-10.436, 1.476, 1.044], [-2.087, 2.952, 3.131], [-10.436, 2.952, 3.131], [-6.262, 2.952, 3.131], [-4.174, 4.428, 3.131], [0.0, 4.428, 3.131], [-8.349, 4.428, 3.131], [0.0, 0.0, 5.218], [-8.349, 0.0, 5.218], [-4.174, 0.0, 5.218], [-2.087, 1.476, 5.218], [-10.436, 1.476, 5.218], [-6.262, 1.476, 5.218], [-2.136, 3.001, 7.232], [-12.524, 4.403, 7.267], [-10.397, 2.99, 7.265], [-6.27, 2.914, 7.321], [-4.222, 4.446, 7.373], [-8.316, 4.459, 7.371], [-2.153, 1.4, 9.22], [-12.52, 0.058, 9.27], [-10.434, 1.495, 9.343], [-6.258, 1.499, 9.483], [-4.218, 5.854, 9.536], [-8.375, 5.911, 9.511], [-2.025, 2.913, 11.169], [-12.519, 4.44, 11.267], [-10.444, 2.949, 11.393], [-6.292, 3.172, 11.465], [-8.433, 4.593, 11.742], [-4.018, 4.557, 11.912], [-1.012, 5.007, 13.31], [-1.462, 1.53, 13.314], [-7.253, 1.654, 13.4], [-8.797, 5.873, 13.555], [-3.231, 0.082, 13.596], [-9.065, 3.278, 13.616], [-2.962, 3.24, 13.692], [-10.435, 1.466, 13.772], [-11.023, 4.732, 14.212], [-4.925, 1.693, 14.311], [-4.995, 4.577, 14.347], [-12.325, 0.85, 14.596], [-0.654, 3.205, 14.89], [-6.787, 3.16, 15.068], [-6.726, 0.168, 15.06], [-2.427, 1.623, 15.585], [-8.618, 1.656, 15.584], [-2.471, 4.633, 15.611], [-8.664, 4.579, 15.619], [-10.716, 2.834, 15.643], [-4.29, 0.212, 16.224], [-4.305, 3.109, 16.237], [-10.514, 0.236, 16.222], [-12.43, 4.66, 16.682], [-6.174, 4.62, 16.922], [-6.171, 1.659, 16.923], [-12.484, 1.698, 16.858], [-8.043, 3.139, 17.537], [-1.813, 3.168, 17.488], [-8.112, 0.195, 17.49], [-1.839, 0.184, 17.501], [-9.995, 4.594, 18.04], [-3.706, 4.616, 18.152], [-9.996, 1.723, 18.05], [-3.691, 1.675, 18.159], [-5.569, 3.138, 18.82], [-11.881, 3.181, 18.744], [-5.576, 0.19, 18.816], [-11.87, 0.171, 18.7], [-7.469, 4.625, 19.402], [-1.212, 4.627, 19.398], [-7.467, 1.662, 19.412], [-1.207, 1.678, 19.394], [-3.085, 3.147, 20.062], [-9.378, 3.145, 19.945], [-3.083, 0.197, 20.052], [-9.375, 0.207, 19.968], [-4.963, 4.623, 20.7], [-11.249, 4.635, 20.621], [-4.963, 1.664, 20.717], [-11.245, 1.674, 20.621], [-0.592, 3.137, 21.329], [-6.851, 3.146, 21.336], [-0.6, 0.214, 21.294], [-6.853, 0.181, 21.306]]}, "structure_relaxed_in_r2scan": {"lattice_angstrom": [[0.0, 5.904, 0.0], [-12.523, 0.0, 0.0], [-3.885, -0.144, 40.24]], "species": ["Al", "Al", "Al", "Al", "Ni", "Ni", "Ni", "Ni", "Al", "Al", "Al", "Al", "Ni", "Ni", "Ni", "Ni", "Al", "Al", "Al", "Al", "Ni", "Ni", "Al", "P", "P", "In", "P", "In", "P", "In", "In", "P", "In", "P", "In", "P", "P", "In", "P", "In", "In", "P", "P", "In", "In", "P", "P", "In", "In", "In", "In", "P", "P", "P", "In", "In", "In", "P", "P", "P", "In", "In", "In", "P", "P", "P", "In", "In", "In", "P", "P", "P", "In", "In", "In", "P", "P", "P", "In", "In", "In", "P", "P", "P", "In", "P", "In", "In", "P", "P", "P", "In", "P", "P", "In", "In", "In", "P", "In", "In", "P", "P", "Al", "P", "P", "Ni", "Ni", "Ni", "Ni", "P", "Al", "Al", "Al", "Ni", "Ni", "Ni", "Ni", "Al", "Al", "Al", "Al", "Ni", "Ni", "Ni", "Ni", "Al", "Al", "Al", "Al", "Ni", "Ni", "Ni", "Ni", "Al", "Al", "Al", "Al", "Ni", "Ni", "Ni", "Ni", "Al", "Al", "Al", "Al", "Ni", "Ni", "Ni", "Ni", "Al", "Al", "Al", "Al", "Ni", "Ni", "Ni", "Ni"], "cartesian_positions_angstrom": [[-4.849, 4.778, -18.387], [-4.835, 1.804, -18.385], [-11.107, 1.794, -18.312], [-11.088, 4.8, -18.318], [-6.71, 3.331, -17.74], [-0.403, 3.325, -17.665], [-6.736, 0.338, -17.724], [-0.467, 0.303, -17.625], [-8.582, 4.778, -17.1], [-2.339, 1.868, -17.023], [-8.586, 1.87, -17.044], [-2.314, 4.701, -16.996], [-4.306, 3.319, -16.5], [-4.147, 0.252, -16.462], [-10.546, 3.29, -16.427], [-10.435, 0.356, -16.382], [-6.052, 1.786, -15.962], [-12.419, 1.801, -15.817], [-12.321, 4.8, -15.744], [-6.097, 4.835, -15.812], [-7.905, 0.421, -15.208], [-1.809, 0.379, -15.18], [-9.763, 4.712, -14.692], [-3.838, 0.582, -14.326], [-4.446, 2.756, -14.318], [-9.959, 1.867, -14.255], [-0.891, 4.846, -13.688], [-1.622, 2.447, -13.605], [-7.723, 4.784, -13.545], [-6.99, 2.326, -13.457], [-4.147, 0.14, -11.669], [-10.423, 1.363, -11.685], [-0.033, 5.827, -11.488], [-2.022, 1.502, -11.293], [-8.343, 5.806, -11.266], [-6.322, 1.421, -11.223], [-4.163, 4.519, -9.51], [-10.463, 2.831, -9.515], [-12.478, 4.391, -9.393], [-2.104, 3.034, -9.322], [-6.205, 3.023, -9.299], [-8.396, 4.307, -9.274], [-10.445, 1.475, -7.331], [-4.162, 5.908, -7.336], [0.016, 5.893, -7.316], [-2.077, 1.479, -7.291], [-6.255, 1.464, -7.277], [-8.369, 5.913, -7.287], [-10.436, 2.952, -5.218], [-6.262, 2.952, -5.218], [-2.087, 2.952, -5.218], [0.0, 4.428, -5.218], [-8.349, 4.428, -5.218], [-4.174, 4.428, -5.218], [-8.349, 0.0, -3.131], [-4.174, 0.0, -3.131], [0.0, 0.0, -3.131], [-10.436, 1.476, -3.131], [-6.262, 1.476, -3.131], [-2.087, 1.476, -3.131], [-6.262, 2.952, -1.044], [-2.087, 2.952, -1.044], [-10.436, 2.952, -1.044], [-8.349, 4.428, -1.044], [-4.174, 4.428, -1.044], [0.0, 4.428, -1.044], [-4.174, 0.0, 1.044], [0.0, 0.0, 1.044], [-8.349, 0.0, 1.044], [-6.262, 1.476, 1.044], [-2.087, 1.476, 1.044], [-10.436, 1.476, 1.044], [-2.087, 2.952, 3.131], [-10.436, 2.952, 3.131], [-6.262, 2.952, 3.131], [-4.174, 4.428, 3.131], [0.0, 4.428, 3.131], [-8.349, 4.428, 3.131], [0.0, 0.0, 5.218], [-8.349, 0.0, 5.218], [-4.174, 0.0, 5.218], [-2.087, 1.476, 5.218], [-10.436, 1.476, 5.218], [-6.262, 1.476, 5.218], [-2.146, 3.003, 7.24], [-12.528, 4.405, 7.259], [-10.4, 2.989, 7.276], [-6.27, 2.9, 7.339], [-4.231, 4.449, 7.366], [-8.32, 4.458, 7.366], [-2.18, 1.391, 9.212], [-12.541, 0.067, 9.262], [-10.447, 1.492, 9.351], [-6.278, 1.497, 9.501], [-4.236, 5.831, 9.568], [-8.393, 5.905, 9.52], [-2.045, 2.91, 11.156], [-12.547, 4.443, 11.251], [-10.462, 2.982, 11.378], [-6.298, 3.18, 11.489], [-8.453, 4.591, 11.763], [-4.049, 4.549, 11.932], [-1.034, 5.002, 13.297], [-1.481, 1.529, 13.296], [-7.233, 1.652, 13.401], [-8.836, 5.906, 13.552], [-3.238, 0.075, 13.577], [-9.154, 3.228, 13.603], [-2.959, 3.25, 13.651], [-10.461, 1.434, 13.968], [-11.051, 4.707, 14.252], [-4.893, 1.688, 14.318], [-4.991, 4.58, 14.365], [-12.397, 0.833, 14.632], [-0.643, 3.223, 14.902], [-6.772, 3.137, 15.065], [-6.714, 0.19, 15.065], [-2.417, 1.637, 15.577], [-8.571, 1.67, 15.62], [-2.463, 4.644, 15.597], [-8.637, 4.581, 15.605], [-10.655, 2.909, 15.782], [-4.272, 0.216, 16.21], [-4.284, 3.114, 16.22], [-10.488, 0.29, 16.159], [-12.413, 4.675, 16.695], [-6.158, 4.62, 16.916], [-6.146, 1.668, 16.931], [-12.481, 1.711, 16.867], [-8.028, 3.141, 17.523], [-1.804, 3.193, 17.463], [-8.091, 0.191, 17.497], [-1.806, 0.184, 17.478], [-9.98, 4.595, 18.018], [-3.697, 4.62, 18.139], [-9.977, 1.722, 18.063], [-3.678, 1.684, 18.142], [-5.564, 3.147, 18.819], [-11.864, 3.189, 18.721], [-5.561, 0.193, 18.788], [-11.86, 0.179, 18.687], [-7.456, 4.627, 19.404], [-1.203, 4.631, 19.385], [-7.45, 1.664, 19.417], [-1.198, 1.689, 19.381], [-3.074, 3.152, 20.044], [-9.366, 3.152, 19.948], [-3.085, 0.204, 20.026], [-9.377, 0.209, 19.946], [-4.957, 4.63, 20.681], [-11.24, 4.641, 20.604], [-4.961, 1.667, 20.701], [-11.235, 1.683, 20.608], [-0.588, 3.144, 21.321], [-6.843, 3.162, 21.348], [-0.589, 0.223, 21.28], [-6.834, 0.176, 21.334]]}}], "notes_on_the_results": {"notes": ["in cells 1, 3 and 4 the two interfaces together are rich in the semiconductor's anions, as the search could choose among a face's endings and add atoms; a real contact with fewer to draw on could have another barrier", "at electron barriers under 0.09 eV the Fermi level is inside r²SCAN's own conduction band, whose electrons may hold the barrier up", "the search could add or remove atoms at the chemical potentials given, as if from a reservoir, and the interface energy includes what that gained; had the two crystals been their only source, with pure elements left over, the same cells would give 1.64 J/m², or less if those elements reacted in turn"]}, "run_times": ["structure search with the learned potential PET-MAD, 6 runs (107 to 230 atoms): 398 to 1,328 s each on 16 vCPUs (AMD EPYC, Intel Xeon).", "r²SCAN relaxation in our DFT code, 4 runs (107 to 202 atoms): 66 to 213 s each on 16 vCPUs (AMD EPYC).", "r²SCAN single point in our DFT code (107 atoms): 451 s on 16 vCPUs (Intel Xeon).", "r²SCAN single point in our DFT code, 3 runs (107 to 202 atoms): 114 to 217 s each on 16 vCPUs (AMD EPYC)."]}